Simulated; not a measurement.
{"formula": "Y6GaSn2", "space_group": "P-62m", "property": "electric field gradients and quadrupole couplings", "method": {"name": "r²SCAN", "program": "dft", "known_error": "In our tests on 74 crystals, none a known magnet or with a U, 83 quadrupole couplings lay typically 10% from the measured ones, but small ones can be far off, and in four salts with nearly degenerate d orbitals Fe's Mössbauer splittings were mostly 1.6 to 3 times too large."}, "notes": ["The gradients are for atoms at rest. Vzz is the tensor's principal value of largest size. A coupling is the size of eQVzz/h, for the isotope's tabulated quadrupole moment Q (Stone, IAEA, INDC(NDS)-0833, 2021). A site's number counts its element's sites in the structure's order.", "Spin–orbit coupling is left out, which can move the gradients at and beside Sn. In our tests it moved some heavy elements' by next to nothing, and Bi's in Bi₂Se₃ by over half.", "The gradients are those of the magnetic state, whose order, uneven filling of the orbitals or slight distortion can give a site a gradient or an asymmetry that the structure's symmetry forbids. Where it makes a site's atoms differ, the largest is given. An NQR line leaves out the hyperfine field of that order, which would split it.", "The remaining notes are on the crystal's structure and ground state.", "r²SCAN can give a metal moments that are too large, or that the real one lacks, and can choose the wrong order."], "caution": "Some of these results are doubtful; see the notes after them.", "structure": {"cell": {"a": 8.252, "c": 4.329}, "sites": [["Y", "3f", 0.4068, 0, 0], ["Y", "3g", 0.7542, 0, 0.5], ["Ga", "1a", 0, 0, 0], ["Sn", "2d", "1/3", "2/3", 0.5]], "relaxed_in": "r²SCAN", "starting_structure": "a calculated one from the Alexandria database"}, "values": {"sites": {"Y1": {"Vzz_1e21_V_per_m2": -0.69, "asymmetry": 0.47}, "Y2": {"Vzz_1e21_V_per_m2": -3.89, "asymmetry": 0.19}, "Ga": {"Vzz_1e21_V_per_m2": -6.57, "asymmetry": 0.0, "Vzz_axis": "along c", "isotope": "69Ga", "quadrupole_coupling_size_MHz": 27.1, "highest_NQR_line_MHz": 13.6}, "Sn": {"Vzz_1e21_V_per_m2": 5.47, "asymmetry": 0.0}}}, "ground_state": {"method": "r²SCAN", "program": "dft", "energy_above_hull_meV_per_atom": 0, "magnetic_order": "ferromagnetic"}, "notes_on_the_results": {"notes": ["By Löwdin's projections, Ga's p orbital along the axis of Vzz holds 0.96 electrons, and the two across it 0.95 each on average. These counts move charge from anions to cations, so they compare only between sites with like neighbours, and to about 0.03 electron. In our tests an imbalance of under 0.2 electron followed the gradient poorly.", "At Y1, Y2 and Sn, a coarser mesh of k-points may change the gradient by up to a quarter, or by 0.04 × 10²¹ V/m² where it is small."]}, "run_times": {"this_property": ["r²SCAN single point with electric field gradients, 2 runs (9 atoms, spin-polarised): 40 s (960 k-points) and 83 s (1,900 k-points) on 16 vCPUs (AMD EPYC).", "r²SCAN single point (9 atoms, 432 k-points, spin-polarised): 2.1 min on 4 vCPUs (AMD EPYC).", "Together these used 41 vCPU-minutes."]}}